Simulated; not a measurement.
{"material": "CuPd(110) on TiO₂(101) (anatase structure)", "family": "metal films on oxides and halides", "design": {"metal": "CuPd(110)", "substrate": "anatase(101)"}, "interface": "CuPd(110) on TiO₂(101) (anatase structure)", "metal_structure": "caesium chloride", "model": "A clean film on a clean face, at 0 K. It is strained to a common cell with at least six of its atoms to a layer, and never to a smaller one or a multiple of that, even where the two lattices match, so it usually meets the face at many different sites. The work of adhesion is the work to part them, or twice the metal's surface energy if that is less. The contact angle follows from it by the Young–Dupré equation.", "method": "r²SCAN+rVV10 with PAW at 450 eV, in the DFT code. The learned potential PET-MAD searched for the face's reconstruction and the film's placing, and DFT relaxed the lowest that it found, with the ceramic's lower half held and the film's outer layers rigid. There is no dipole correction. Each material's crystal and surface energy, and an insulator's band edges, were calculated once beforehand, and aren't among this design's timed runs.", "check_against_measurements": {"summary": "The work of adhesion was compared with published wetting, mostly read at second hand (Harding 1970, Ogino 1973, Li 1992, Gladkikh 2015, and others). Nearly all is of liquid drops, whose works were divided by 0.78, the median ratio of the liquids' measured tensions to the calculated surface energies. On 46 pairs, changes were 0.73 J/m² off, against 0.84 for predicting none, but changes of substrate alone were no better than predicting none, and Fe, Co and Ni on silica came out about 1 J/m² too low. So the least change is supported only for a change of metal. A single contact angle, fitted to all pairs, does better, at 0.60. Pairs that reacted in the laboratory were left out, though some are allowed here, such as Ti on MgO. The angle was not scored, and the height and the barrier are unchecked. Three pairs that were found later, on Y₂O₃ and BaTiO₃, were missed by 0.4 to 0.6 J/m², and leave those figures nearly as they are. Only 16 of the listed crystals were compared, so the rest are unchecked, as are films of Sb, Bi and compounds.", "properties": {"work of adhesion": {"bar": "missed, with an error in a change of 0.73 J/m² where at most 0.45 was allowed, and 73% of signs right where 80% were needed", "least_change_taken_as_resolved": "0.8 J/m²"}}, "failed": {"a work of adhesion's change between two substrates": "an error in a change of 0.68 J/m², against a bar of 0.45 and 0.60 for predicting no change"}}, "warnings": ["A barrier below about 1 eV may be no barrier at all, since r²SCAN's Fermi level stops near its own conduction edge, which lies up to 0.8 eV below HSE06's.", "There is no Hubbard U, and no spin unless the metal is a magnet, so electrons that pass to the oxide's cations are poorly described.", "The film is perfectly ordered, and none of its elements is let gather at a face. Its contact angle is only formal."], "work_of_adhesion_J_per_m2": 0.99, "work_to_part_J_per_m2": 0.99, "work_to_part_before_sides_relax_J_per_m2": 1.22, "work_to_part_by_PET_MAD_J_per_m2": 0.59, "given_back_as_sides_relax_J_per_m2": {"film": 0.04, "ceramic": 0.2}, "contact_angle_degrees": 120, "metal_surface_energy_J_per_m2": 1.95, "ceramic_surface_energy_mean_of_both_faces_J_per_m2": 0.91, "first_layer_above_highest_ceramic_atom_angstrom": 1.82, "first_layer_to_nearest_ceramic_atom": {"Cu–O": {"least_angstrom": 1.96, "mean_angstrom": 2.39, "film_atoms": 6, "film_atoms_near_the_least": 3, "near_means_within_angstrom": 0.35}, "Cu–Ti": {"least_angstrom": 2.89, "mean_angstrom": 3.15, "film_atoms": 6, "film_atoms_near_the_least": 4, "near_means_within_angstrom": 0.35}, "Pd–O": {"least_angstrom": 2.08, "mean_angstrom": 2.54, "film_atoms": 6, "film_atoms_near_the_least": 2, "near_means_within_angstrom": 0.35}, "Pd–Ti": {"least_angstrom": 2.66, "mean_angstrom": 3.18, "film_atoms": 6, "film_atoms_near_the_least": 1, "near_means_within_angstrom": 0.35}}, "in_the_top_angstrom_of_a_cell_of_the_bare_face": "2 O and 1 Ti", "area_angstrom2": 77.4, "film_principal_strains": [0.0394, -0.0025], "angle_as_laid_between_film_shortest_in_plane_bond_and_face_shortest_repeat_degrees": 18.7, "k_mesh": [4, 3, 1], "electron_barrier_with_HSE06_edges_eV": 0.29, "ceramic_HSE06_gap_on_its_mesh_eV": 3.67, "barrier_range_over_the_middle_atoms_eV": 0.15, "barrier_definition": "The bulk's HSE06 conduction edge, lined up on the electrostatic potential at the slab's middle atoms, less the slab's r²SCAN+rVV10 Fermi level. The range is the span of those atoms' line-ups. That span is between single sites of a thin, relaxed slab, and isn't the mean's error. In 173 test designs the innermost atoms alone moved the mean by at most about 0.25 eV.", "bulk_HSE06_and_r2SCAN_edges_seconds_on_16_CPUs": 140, "crystals": ["CuPd is indexed in Pm-3m, with a = 2.966 Å, as DFT relaxed it. It started from the Crystallography Open Database's entry 9008813, which PET-MAD relaxed first."], "structure_relaxed_by_PET_MAD": {"cell_angstrom": [[-2.611, -7.086, 0.0], [9.616, -3.543, 0.0], [0.0, 0.0, 28.474]], "elements": ["O", "O", "O", "O", "Ti", "Ti", "Ti", "Ti", "O", "O", "O", "O", "O", "O", "O", "O", "Ti", "Ti", "Ti", "Ti", "O", "O", "O", "O", "O", "O", "O", "O", "Ti", "Ti", "Ti", "Ti", "O", "O", "O", "O", "O", "O", "O", "O", "Ti", "Ti", "Ti", "Ti", "O", "O", "O", "O", "O", "O", "O", "O", "Ti", "Ti", "Ti", "Ti", "O", "O", "O", "O", "O", "O", "O", "O", "Ti", "Ti", "Ti", "Ti", "O", "O", "O", "O", "Pd", "Pd", "Pd", "Pd", "Pd", "Pd", "Cu", "Cu", "Cu", "Cu", "Cu", "Cu", "Pd", "Pd", "Pd", "Pd", "Pd", "Pd", "Cu", "Cu", "Cu", "Cu", "Cu", "Cu", "Pd", "Pd", "Pd", "Pd", "Pd", "Pd", "Cu", "Cu", "Cu", "Cu", "Cu", "Cu", "Pd", "Pd", "Pd", "Pd", "Pd", "Pd", "Cu", "Cu", "Cu", "Cu", "Cu", "Cu"], "positions_angstrom": [[2.854, -5.076, 5.5], [4.159, -1.533, 5.5], [8.315, -5.076, 5.5], [7.01, -8.618, 5.5], [1.344, -4.518, 6.312], [0.039, -8.061, 6.312], [6.805, -4.518, 6.312], [5.5, -8.061, 6.312], [0.202, -6.11, 6.119], [1.507, -2.567, 6.119], [5.663, -6.11, 6.119], [4.357, -9.653, 6.119], [-0.496, -3.84, 6.902], [-1.802, -7.383, 6.902], [4.964, -3.84, 6.902], [3.659, -7.383, 6.902], [-1.495, -5.484, 6.95], [-0.19, -1.941, 6.95], [3.965, -5.484, 6.95], [2.66, -9.027, 6.95], [2.187, -4.829, 7.853], [0.882, -8.372, 7.853], [7.648, -4.829, 7.853], [6.343, -8.372, 7.853], [-1.166, -5.606, 8.957], [0.14, -2.063, 8.957], [4.295, -5.606, 8.957], [2.99, -9.149, 8.957], [2.61, -4.986, 9.723], [3.916, -1.443, 9.723], [8.071, -4.986, 9.723], [6.766, -8.528, 9.723], [1.61, -6.629, 9.87], [2.915, -3.086, 9.87], [7.07, -6.629, 9.87], [8.376, -3.086, 9.87], [0.859, -4.338, 10.423], [2.167, -0.798, 10.442], [6.319, -4.337, 10.403], [5.014, -7.885, 10.418], [-0.167, -5.972, 10.502], [1.134, -2.431, 10.512], [5.297, -5.973, 10.482], [6.601, -2.434, 10.497], [-1.829, -5.36, 11.338], [-0.525, -1.819, 11.334], [3.632, -5.346, 11.328], [2.322, -8.909, 11.336], [0.262, -6.094, 12.471], [1.544, -2.601, 12.502], [5.717, -6.111, 12.422], [4.395, -9.686, 12.459], [-1.499, -5.486, 13.288], [-0.184, -1.938, 13.292], [3.952, -5.479, 13.271], [2.654, -9.009, 13.281], [-1.187, -3.581, 13.386], [-2.513, -7.114, 13.357], [4.244, -3.569, 13.407], [2.932, -7.102, 13.331], [2.252, -4.858, 14.226], [0.948, -8.381, 14.116], [7.689, -4.838, 14.11], [6.413, -8.387, 14.101], [1.145, -6.453, 14.013], [2.458, -2.907, 14.062], [6.61, -6.451, 13.946], [7.918, -2.908, 13.997], [-0.454, -5.913, 14.853], [0.832, -2.272, 14.861], [5.017, -5.911, 14.755], [3.752, -9.32, 14.823], [-0.354, -4.229, 16.784], [4.482, -6.032, 16.793], [2.227, -2.446, 16.781], [6.671, -9.575, 16.768], [7.002, -4.326, 16.757], [1.905, -7.717, 16.748], [2.111, -5.072, 16.652], [6.873, -6.946, 16.841], [4.574, -3.383, 16.773], [-0.53, -6.848, 16.645], [9.425, -5.153, 16.622], [4.264, -8.697, 16.655], [0.802, -6.007, 18.756], [5.552, -7.837, 18.795], [3.308, -4.266, 18.803], [0.976, -0.682, 18.77], [8.166, -6.004, 18.79], [5.782, -2.486, 18.818], [0.922, -3.364, 18.801], [5.732, -5.155, 18.82], [3.385, -1.588, 18.831], [7.997, -8.655, 18.797], [8.172, -3.389, 18.825], [3.19, -6.898, 18.788], [-0.342, -4.253, 20.877], [4.467, -6.024, 20.877], [2.131, -2.482, 20.877], [6.802, -9.567, 20.877], [6.94, -4.253, 20.877], [1.994, -7.796, 20.877], [2.062, -5.139, 20.877], [6.871, -6.91, 20.877], [4.535, -3.367, 20.877], [-0.41, -6.91, 20.877], [9.344, -5.139, 20.877], [4.398, -8.682, 20.877], [0.826, -6.024, 22.974], [5.634, -7.796, 22.974], [3.299, -4.253, 22.974], [0.964, -0.71, 22.974], [8.107, -6.024, 22.974], [5.772, -2.481, 22.974], [0.895, -3.367, 22.974], [5.703, -5.139, 22.974], [3.368, -1.596, 22.974], [8.038, -8.682, 22.974], [8.176, -3.367, 22.974], [3.23, -6.91, 22.974]]}, "structure_relaxed_by_DFT": {"cell_angstrom": [[-2.611, -7.086, 0.0], [9.616, -3.543, 0.0], [0.0, 0.0, 28.474]], "elements": ["O", "O", "O", "O", "Ti", "Ti", "Ti", "Ti", "O", "O", "O", "O", "O", "O", "O", "O", "Ti", "Ti", "Ti", "Ti", "O", "O", "O", "O", "O", "O", "O", "O", "Ti", "Ti", "Ti", "Ti", "O", "O", "O", "O", "O", "O", "O", "O", "Ti", "Ti", "Ti", "Ti", "O", "O", "O", "O", "O", "O", "O", "O", "Ti", "Ti", "Ti", "Ti", "O", "O", "O", "O", "O", "O", "O", "O", "Ti", "Ti", "Ti", "Ti", "O", "O", "O", "O", "Pd", "Pd", "Pd", "Pd", "Pd", "Pd", "Cu", "Cu", "Cu", "Cu", "Cu", "Cu", "Pd", "Pd", "Pd", "Pd", "Pd", "Pd", "Cu", "Cu", "Cu", "Cu", "Cu", "Cu", "Pd", "Pd", "Pd", "Pd", "Pd", "Pd", "Cu", "Cu", "Cu", "Cu", "Cu", "Cu", "Pd", "Pd", "Pd", "Pd", "Pd", "Pd", "Cu", "Cu", "Cu", "Cu", "Cu", "Cu"], "positions_angstrom": [[2.854, -5.076, 5.5], [4.159, -1.533, 5.5], [8.315, -5.076, 5.5], [7.01, -8.618, 5.5], [1.344, -4.518, 6.312], [0.039, -8.061, 6.312], [6.805, -4.518, 6.312], [5.5, -8.061, 6.312], [0.202, -6.11, 6.119], [1.507, -2.567, 6.119], [5.663, -6.11, 6.119], [4.357, -9.653, 6.119], [-0.496, -3.84, 6.902], [-1.802, -7.383, 6.902], [4.964, -3.84, 6.902], [3.659, -7.383, 6.902], [-1.495, -5.484, 6.95], [-0.19, -1.941, 6.95], [3.965, -5.484, 6.95], [2.66, -9.027, 6.95], [2.187, -4.829, 7.853], [0.882, -8.372, 7.853], [7.648, -4.829, 7.853], [6.343, -8.372, 7.853], [-1.166, -5.606, 8.957], [0.14, -2.063, 8.957], [4.295, -5.606, 8.957], [2.99, -9.149, 8.957], [2.61, -4.986, 9.723], [3.916, -1.443, 9.723], [8.071, -4.986, 9.723], [6.766, -8.528, 9.723], [1.61, -6.629, 9.87], [2.915, -3.086, 9.87], [7.07, -6.629, 9.87], [8.376, -3.086, 9.87], [0.858, -4.337, 10.434], [2.165, -0.795, 10.444], [6.316, -4.335, 10.406], [5.012, -7.882, 10.42], [-0.165, -5.971, 10.528], [1.137, -2.429, 10.542], [5.303, -5.974, 10.503], [6.603, -2.434, 10.519], [-1.837, -5.348, 11.337], [-0.538, -1.812, 11.326], [3.623, -5.332, 11.317], [2.313, -8.9, 11.33], [0.238, -6.092, 12.486], [1.523, -2.57, 12.515], [5.701, -6.098, 12.426], [4.377, -9.667, 12.465], [-1.508, -5.469, 13.283], [-0.184, -1.924, 13.281], [3.946, -5.455, 13.248], [2.649, -8.981, 13.267], [-1.208, -3.562, 13.394], [-2.536, -7.095, 13.365], [4.218, -3.545, 13.411], [2.904, -7.076, 13.322], [2.232, -4.835, 14.22], [0.939, -8.361, 14.128], [7.663, -4.816, 14.114], [6.396, -8.372, 14.104], [1.138, -6.432, 14.045], [2.456, -2.891, 14.103], [6.598, -6.433, 13.977], [7.905, -2.896, 14.022], [-0.47, -5.89, 14.861], [0.795, -2.248, 14.858], [4.988, -5.882, 14.732], [3.729, -9.289, 14.812], [-0.323, -4.258, 16.705], [4.521, -6.076, 16.748], [2.255, -2.495, 16.722], [6.658, -9.587, 16.694], [7.018, -4.381, 16.674], [1.887, -7.741, 16.68], [2.137, -5.121, 16.646], [6.904, -6.988, 16.798], [4.606, -3.422, 16.735], [-0.553, -6.88, 16.612], [9.462, -5.177, 16.579], [4.246, -8.741, 16.622], [0.797, -6.029, 18.698], [5.556, -7.846, 18.733], [3.311, -4.27, 18.746], [0.969, -0.706, 18.716], [8.176, -6.014, 18.725], [5.779, -2.488, 18.76], [0.917, -3.39, 18.734], [5.741, -5.158, 18.756], [3.384, -1.603, 18.772], [8.001, -8.664, 18.72], [8.165, -3.405, 18.744], [3.188, -6.903, 18.722], [-0.349, -4.252, 20.793], [4.459, -6.024, 20.793], [2.124, -2.481, 20.793], [6.794, -9.566, 20.793], [6.932, -4.252, 20.793], [1.986, -7.795, 20.793], [2.055, -5.138, 20.793], [6.863, -6.909, 20.793], [4.528, -3.366, 20.793], [-0.418, -6.909, 20.793], [9.336, -5.138, 20.793], [4.39, -8.681, 20.793], [0.819, -6.024, 22.89], [5.627, -7.795, 22.89], [3.292, -4.252, 22.89], [0.956, -0.709, 22.89], [8.1, -6.024, 22.89], [5.764, -2.481, 22.89], [0.887, -3.366, 22.89], [5.696, -5.138, 22.89], [3.36, -1.595, 22.89], [8.031, -8.681, 22.89], [8.168, -3.366, 22.89], [3.223, -6.909, 22.89]]}, "run_times": ["search of a film's placings with PET-MAD (120 atoms): 95 s on 16 vCPUs (AMD EPYC).", "r²SCAN+rVV10 relaxation of a slab, 5 runs (48 to 120 atoms): 89 to 287 s each on 16 vCPUs (AMD EPYC).", "r²SCAN+rVV10 levels of a slab (120 atoms): 160 s on 16 vCPUs (Intel Xeon)."]}